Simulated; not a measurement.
{"formula": "CsRbMn2Cl6", "space_group": "P6_3/mmc", "property": "electric field gradients and quadrupole couplings", "method": {"name": "r²SCAN+U+rVV10 (U = 1.7 eV on Mn)", "program": "dft", "known_error": "In our tests on 74 crystals, none a known magnet or with a U, 83 quadrupole couplings lay typically 10% from the measured ones, but small ones can be far off, and in four salts with nearly degenerate d orbitals Fe's Mössbauer splittings were mostly 1.6 to 3 times too large."}, "notes": ["The gradients are for atoms at rest. Vzz is the tensor's principal value of largest size. A coupling is the size of eQVzz/h, for the isotope's tabulated quadrupole moment Q (Stone, IAEA, INDC(NDS)-0833, 2021). A site's number counts its element's sites in the structure's order.", "The gradients are those of the magnetic state, whose order, uneven filling of the orbitals or slight distortion can give a site a gradient or an asymmetry that the structure's symmetry forbids. Where it makes a site's atoms differ, the largest is given. An NQR line leaves out the hyperfine field of that order, which would split it.", "The remaining notes are on the crystal's structure and ground state.", "In our tests on five chlorides and bromides, the gap in r²SCAN with a U was up to 1.5 eV too narrow.", "r²SCAN+U+rVV10 can choose the wrong magnetic order, or give one to a crystal that really has none."], "caution": "Some of these results are doubtful; see the notes after them.", "structure": {"cell": {"a": 14.351, "c": 11.976}, "sites": [["Cs", "2c", "1/3", "2/3", 0.25], ["Cs", "6g", 0.5, 0, 0], ["Rb", "2a", 0, 0, 0], ["Rb", "6h", 0.8342, 0.6684, 0.25], ["Mn", "4f", "1/3", "2/3", 0.618], ["Mn", "12k", 0.1657, 0.3314, 0.1183], ["Cl", "6h", 0.0851, 0.1702, 0.25], ["Cl", "6h", 0.5864, 0.1728, 0.25], ["Cl", "12i", 0.2465, 0, 0], ["Cl", "12j", 0.0839, 0.4102, 0.25], ["Cl", "12k", 0.249, 0.498, 0.5016]], "relaxed_in": "r²SCAN+U+rVV10 (U = 1.7 eV on Mn)", "starting_structure": "a calculated one from the Materials Project"}, "values": {"sites": {"Cs1": {"Vzz_1e21_V_per_m2": 1.26, "asymmetry": 0.0, "isotope": "133Cs", "quadrupole_coupling_size_MHz": 0.105, "highest_NQR_line_MHz": 0.022}, "Cs2": {"Vzz_1e21_V_per_m2": 1.65, "asymmetry": 0.48, "isotope": "133Cs", "quadrupole_coupling_size_MHz": 0.137, "highest_NQR_line_MHz": 0.029}, "Rb1": {"Vzz_1e21_V_per_m2": 0.96, "asymmetry": 0.0, "isotope": "87Rb", "quadrupole_coupling_size_MHz": 3.08, "highest_NQR_line_MHz": 1.54}, "Rb2": {"Vzz_1e21_V_per_m2": 0.79, "asymmetry": 0.15, "isotope": "87Rb", "quadrupole_coupling_size_MHz": 2.56, "highest_NQR_line_MHz": 1.28}, "Mn1": {"Vzz_1e21_V_per_m2": -0.113, "asymmetry": 0.0, "isotope": "55Mn", "quadrupole_coupling_size_MHz": 0.898, "highest_NQR_line_MHz": 0.269}, "Mn2": {"Vzz_1e21_V_per_m2": -0.3, "asymmetry": 0.84, "isotope": "55Mn", "quadrupole_coupling_size_MHz": 2.37, "highest_NQR_line_MHz": 0.642}, "Cl1": {"Vzz_1e21_V_per_m2": -5.42, "asymmetry": 0.31, "Vzz_axis": "at right angles to c", "isotope": "35Cl", "quadrupole_coupling_size_MHz": 10.7, "highest_NQR_line_MHz": 5.44}, "Cl2": {"Vzz_1e21_V_per_m2": -5.37, "asymmetry": 0.29, "Vzz_axis": "at right angles to c", "isotope": "35Cl", "quadrupole_coupling_size_MHz": 10.6, "highest_NQR_line_MHz": 5.38}, "Cl3": {"Vzz_1e21_V_per_m2": 9.53, "asymmetry": 0.0, "Vzz_axis": "towards a neighbouring Mn", "isotope": "35Cl", "quadrupole_coupling_size_MHz": 18.8, "highest_NQR_line_MHz": 9.41}, "Cl4": {"Vzz_1e21_V_per_m2": -5.47, "asymmetry": 0.3, "Vzz_axis": "at right angles to c", "isotope": "35Cl", "quadrupole_coupling_size_MHz": 10.8, "highest_NQR_line_MHz": 5.48}, "Cl5": {"Vzz_1e21_V_per_m2": 9.67, "asymmetry": 0.01, "Vzz_axis": "towards a neighbouring Mn", "isotope": "35Cl", "quadrupole_coupling_size_MHz": 19.1, "highest_NQR_line_MHz": 9.55}}}, "ground_state": {"method": "r²SCAN+U+rVV10", "program": "dft", "energy_above_hull_meV_per_atom": 0, "magnetic_order": "antiferromagnetic"}, "notes_on_the_results": {"notes": ["By Löwdin's projections, Cl3's p orbital along the axis of Vzz holds 1.81 electrons, and the two across it 1.93 each on average; Cl4's p orbital along the axis of Vzz holds 1.91 electrons, and the two across it 1.84 each on average; Cl5's p orbital along the axis of Vzz holds 1.81 electrons, and the two across it 1.90 each on average. These counts move charge from anions to cations, so they compare only between sites with like neighbours, and to about 0.03 electron. In our tests an imbalance of under 0.2 electron followed the gradient poorly.", "Where the asymmetry is near 1, Vzz's sign and axis say little."]}, "run_times": {"this_property": ["r²SCAN+U+rVV10 single point with electric field gradients (80 atoms, 36 k-points, spin-polarised): 11 min on 16 vCPUs (AMD EPYC).", "r²SCAN+U+rVV10 single point (80 atoms, 36 k-points, spin-polarised): 5.8 min on 32 vCPUs (Intel Xeon).", "Together these used 6.1 vCPU-hours."]}}